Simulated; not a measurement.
{"formula": "NiP4", "space_group": "P2_1/c", "property": "optical response and colour of a metal", "method": {"name": "r²SCAN", "program": "dft", "known_error": "In our tests on 21 metals, its reflectance near 633 nm missed the measured one by 4 percentage points in the median, but by 19 to 28 in copper, TiN and AuAl₂, and in an earlier test by 38 in VN."}, "notes": ["The spectrum is that of independent particles, without local fields or spin–orbit coupling. The free electrons' damping isn't calculated, but taken as 0.1 eV. The transitions between bands are smeared by 0.1 eV, and their lifetimes, which would smooth peaks and dips, are left out.", "A reflectance is a flat surface's at normal incidence, and the colour is that of its mirror reflection in daylight. They and ε are means over polarisations. The film is free-standing and has that mean ε, and the sunlight is AM1.5G. The sphere is far smaller than the wavelength, and a value for a range is a mean over photon energy. The dip is the lowest clear local minimum from 390 to 750 nm, and its place is only rough.", "The lowest plasmon is taken as the first energy at which ε₁ rises through zero with an ε₂ under 2, or under 5 if that zero is sharp."], "caution": "The crystal's structure or ground state is in some doubt; see the notes after the results.", "structure": {"cell": {"a": 4.788, "b": 4.749, "c": 6.731, "beta": 99.81}, "sites": [["Ni", "2a", 0, 0, 0], ["P", "4e", 0.214, 0.1901, 0.7505], ["P", "4e", 0.3802, 0.6523, 0.0807]], "relaxed_in": "r²SCAN", "starting_structure": "a calculated one from the Alexandria database"}, "values": {"unscreened_plasma_energy_of_free_electrons_eV": 4.12, "least_unscreened_plasma_energy_over_polarisations_eV": 3.17, "polarisation_of_plasmon_and_onset": "in the direction in which the crystal conducts best", "lowest_plasmon_eV": null, "interband_onset_eV": null, "reflectance_percent": {"450 nm": 42, "550 nm": 36, "633 nm": 35, "650 nm": 35}, "permittivity_at_633_nm": {"ε1": 7.3, "ε2": 8.7}, "dip_in_reflectance": {"wavelength_nm": 670, "reflectance_percent": 34}, "interband_ε2": {"0.5 eV": 38, "0.75 eV": 26, "1 eV": 22, "1.25 eV": 16, "1.5 eV": 11, "2 eV": 8.7, "3 eV": 14, "5 eV": 16}, "colour_CIELAB": {"L*": 67, "a*": 1, "b*": -6, "C*": 6}, "sunlight_absorbed_by_an_opaque_piece_percent": 52, "daylight_through_a_10_nm_film_percent": 39, "width_of_hyperbolic_range_eV": 0.0, "absorption_of_a_small_sphere_in_water_um2_per_um3": {"400 to 700 nm": 11, "700 to 1350 nm": 9.1}, "mean_interband_ε2_from_800_to_2500_nm": 21}, "ground_state": {"method": "r²SCAN", "program": "dft", "energy_above_hull_meV_per_atom": 42, "magnetic_order": "none"}, "notes_on_the_results": {"notes": ["The free electrons' plasma energy is 4.12 eV (4.7 along b, 4.3 nearly perpendicular to the bc plane and 3.2 at 9° from c). The plasmon is given for light polarised in the direction in which the crystal conducts best. That polarisation's ε₁ first rises through zero at 1.70 eV, but with an ε₂ of 9.2 that is too damped to count as a plasmon. That polarisation has no plasmon up to 20 eV.", "Up to 8 eV, the mean ε₂ of the transitions between bands has a local peak of 16 at 3.9 eV. For light polarised in the direction in which the crystal conducts best, the ε₂ of the transitions between bands is already over 1 at 0.3 eV, the lowest energy that is looked at, so no onset is given.", "At 633 nm, depending on the polarisation, the reflectance runs from 32 to 37%, a contrast of 5 points.", "Between 0.5 and 5 eV, a small sphere of it in water absorbs with its most prominent peak at 1.66 eV, where its cross-section for each volume is 14 μm² per μm³ and ε is −1.1 + 9.5i for the polarisation that absorbs most. By 5 eV that cross-section has risen further, to 31. The sphere's plasmon needs ε₁ near −3.5 and a small ε₂.", "From 4.92 eV to 5.93 eV, ε₁ is negative for one polarisation and positive for another, and that is the widest of several such stretches. But to count as hyperbolic it has to be larger in size than ε₂ in both, and no such range is 0.05 eV wide. Within that stretch it comes nearest at 5.19 eV, where ε is −1.9 + 15i at 6° from a and 1.6 + 13i nearly perpendicular to the ab plane.", "The remaining notes are on the crystal's structure and ground state.", "Learned potentials relaxed some other structures of this formula and put them higher, and DFT didn't calculate them, so one may still be lower."]}, "run_times": {"this_property": ["r²SCAN single point with independent-particle optics (10 atoms, 420 k-points, 57 empty bands): 7.8 min on 16 vCPUs (AMD EPYC)."]}}